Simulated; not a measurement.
{"material": "amorphous W₄₅Al₂₅Hf₁₅Si₁₅", "nominal_atomic_percent": {"Al": 25.0, "Hf": 15.0, "Si": 15.0, "W": 45.0}, "how_its_cells_were_made": "The learned potential PET-MAD-S 1.6 cooled 6 melts of about 100 atoms (starting temperature 3100 to 3400 K) at 34 to 37 K/ps, with its pressure corrected to DFT's, to 45% of their starting temperature, and then to 300 K in a few ps. VASP, in r²SCAN at one k-point, without spin, then relaxed each glass's atoms and volume at 0 K. So fast a quench leaves more disorder than a real glass has, and the composition may really crystallise or unmix.", "cell": "Number 5 of 6. One cell's values scatter about the glass's.", "atoms_in_the_cell": {"Al": 24, "Hf": 15, "Si": 15, "W": 44}, "structure": {"method": "A learned potential's quench, relaxed in r²SCAN by VASP.", "cubic_cell_side_angstrom": 11.722, "positions_angstrom": {"Al": [[2.06, 11.14, 9.48], [1.43, 10.46, 2.5], [3.68, 2.0, 4.29], [6.99, 4.05, 9.21], [1.78, 5.62, 1.32], [3.23, 0.84, 6.85], [7.95, 9.51, 1.82], [11.44, 4.62, 5.65], [9.28, 0.58, 2.8], [11.45, 3.8, 9.95], [4.58, 3.53, 10.01], [7.01, 4.19, 6.1], [7.24, 2.13, 11.06], [1.88, 3.15, 6.37], [0.63, 5.44, 8.13], [9.41, 8.92, 6.53], [6.15, 3.03, 3.87], [4.78, 6.65, 1.27], [5.4, 10.27, 0.87], [0.24, 7.81, 6.49], [2.1, 5.97, 5.81], [11.37, 1.81, 5.03], [6.52, 0.16, 2.63], [8.05, 11.6, 0.41]], "Hf": [[6.17, 5.95, 3.94], [11.34, 9.82, 8.67], [9.74, 11.65, 6.91], [4.31, 0.8, 10.96], [9.14, 6.09, 4.89], [9.35, 4.82, 8.01], [11.72, 6.46, 10.82], [5.38, 8.71, 3.31], [2.15, 2.31, 9.26], [9.63, 8.25, 11.54], [1.47, 3.71, 3.42], [0.29, 6.65, 3.87], [11.33, 10.01, 4.54], [6.32, 4.63, 0.46], [2.71, 8.03, 8.4]], "Si": [[5.1, 2.16, 1.56], [8.02, 7.07, 7.49], [7.84, 8.02, 3.82], [9.32, 3.34, 5.47], [6.13, 10.92, 4.82], [2.91, 10.84, 0.55], [2.52, 7.42, 11.2], [4.96, 3.25, 7.55], [4.4, 7.25, 5.72], [9.97, 8.0, 2.67], [1.78, 10.11, 6.76], [8.24, 4.64, 2.54], [10.36, 10.86, 10.98], [9.32, 2.63, 9.6], [6.37, 10.7, 10.12]], "W": [[0.95, 0.62, 0.03], [2.62, 1.32, 2.02], [0.7, 0.59, 7.15], [1.79, 0.16, 4.68], [2.31, 8.7, 4.69], [8.49, 10.33, 4.43], [0.09, 1.02, 2.63], [6.01, 1.38, 8.86], [7.77, 6.5, 9.96], [4.01, 9.33, 10.56], [4.06, 4.23, 2.58], [7.81, 6.85, 1.6], [4.3, 9.9, 6.05], [4.45, 10.91, 8.39], [10.2, 3.17, 2.97], [10.62, 5.57, 1.7], [7.02, 10.94, 7.27], [9.07, 4.48, 11.48], [3.24, 6.51, 3.47], [5.62, 1.38, 6.04], [2.93, 3.25, 0.35], [6.69, 8.47, 5.92], [3.31, 5.0, 7.91], [7.86, 1.23, 4.86], [0.28, 3.38, 0.7], [8.19, 2.08, 7.38], [8.56, 0.22, 9.54], [6.52, 8.14, 11.4], [10.02, 1.62, 0.33], [2.36, 5.09, 10.3], [8.33, 9.37, 9.05], [7.65, 2.36, 1.85], [5.72, 5.99, 7.63], [11.32, 1.02, 9.51], [5.88, 8.59, 8.54], [4.78, 6.37, 10.11], [0.91, 9.51, 11.28], [4.25, 4.34, 5.34], [11.05, 2.73, 7.52], [10.61, 10.42, 1.65], [0.58, 8.13, 1.67], [3.13, 8.64, 1.7], [10.33, 7.32, 8.55], [3.99, 11.08, 3.1]]}}, "density": {"method": "The volume that VASP's r²SCAN gave after the learned potential's quench.", "known_error": "Against 31 measured amorphous metals it was 3% high on average, and its root-mean-square error in a change was 9%.", "g_per_cm3": 12.2}, "resistivity": {"method": "Calculated by the Kubo–Greenwood formula, in r²SCAN without spin, by our plane-wave PAW DFT code, at 500 eV on a shifted 3×3×3 mesh. The formula's delta function is broadened to a half-width of 0.1 eV at 1/e of its height. The conductivity is averaged over the axes. The structure is VASP's relaxed one, with no thermal motion, so the temperature enters only by the Fermi function. Spin–orbit coupling, localisation beyond the cell, and a real sample's impurities, voids and surfaces are left out.", "known_error": "It narrowly missed our bar on 93 measured amorphous metals with under 40% of Mn, Fe and Co. It was about 10% low on average, and the root-mean-square error of the logarithm was 26% (32% among films), against 53% for one constant. By a split made afterwards, the 71 that are based on transition metals give 21% against 28%, with 83% of clearly different pairs in the right order, where our bar is 85%. All ten that measure over 300 µΩ cm came out at 0.4 to 0.7 of that. Only one of the 93 held nitrogen, and none was a boride or phosphide of an early transition metal.", "cautions": ["Some of these results are doubtful; see the notes after them."], "at_300_k_microohm_cm": 197.0, "at_other_broadenings_microohm_cm": {"0.05 eV": 210.0, "0.2 eV": 198.0, "0.4 eV": 192.0}, "notes_on_the_results": {"cautions": ["In this cell, the program found no broadening at which the conductivity is level at 300 K.", "Among the checked alloys that were calculated at 100 to 200 µΩ cm, one constant did as well as this method (22%), so a small difference from another such alloy may not be real."]}}, "density_of_states": {"method": "Our sums over the same levels, in r²SCAN without spin, by our plane-wave PAW DFT code, each broadened by exp(−x²/s²) with s = 0.15 eV, and counting both spins.", "known_error": "It wasn't checked against measurements. A measured Sommerfeld coefficient is larger than the bare one, by the electrons' coupling to vibrations and spins.", "at_the_fermi_level_per_ev_and_atom": 0.47}, "run_times": ["r²SCAN ground state and Kubo–Greenwood sums in our DFT code (98 atoms): 180 s on 16 vCPUs (AMD EPYC)."]}